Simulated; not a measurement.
{"formula": "La6Sn2C", "space_group": "Fm-3m", "property": "orbital make-up of the electronic states", "method": {"name": "r²SCAN, with Löwdin's projections of the states", "program": "our DFT code", "known_error": "In our tests on 61 crystals, our DFT code and VASP agreed within 0.05 eV on a centre and 1 point on a share nine times in ten, but another choice of orbitals often changes a share by 10 to 60% of itself, and typically moves a centre by 0.1 eV, or by 0.3 for an early metal's d and 0.7 for a metal's p."}, "notes": ["Our DFT code projects the states on free atoms' orbitals, made orthogonal by Löwdin's method, and our own script averages over energy, so counts and shares are approximate.", "A shell's centre is the mean energy of the middle 80% of its filled states, over all its element's atoms, and its marks are the means around their 10% and 90% points. Its count includes its share of the bonds, so a formally empty shell has one too.", "Energies are from the Fermi level, and states are counted down to −12 eV, or −17 for La 5d, Sn 5s, Sn 5p and C 2p. A shell may have gaps between its marks, so its centre is a mean and needn't be a level. Weight in a distant band can pull a mark far out, and the centre too.", "Densities of states are of both spins, and are converged to about 5%, except beside narrow peaks and in dips. Those at the Fermi level are averaged over about 0.1 eV, so beside a steep edge they take in its tail.", "The rest of the states lies in shells that aren't named, such as most elements' outer s, or in no orbital, as between the atoms. Most metals' empty p shells aren't projected on, so their neighbours' counts and shares take in part of that weight.", "The d shell of La is wide enough to take in part of the neighbours' states, so its weight in the filled states and at the Fermi level can be too high.", "The f shell of La is empty in the free atom, so its count is mixed in from other states, and its weight in the filled states and at the Fermi level depends much on the projection.", "These states are calculated without spin–orbit coupling, which would split Sn 5p."], "caution": "The crystal's structure or ground state is in some doubt; see the notes after the results.", "structure": {"cell": {"a": 10.265}, "sites": [["La", "24e", 0.2459, 0, 0], ["Sn", "8c", 0.25, 0.25, 0.25], ["C", "4a", 0, 0, 0]], "relaxed_in": "r²SCAN", "starting_structure": "a calculated one from the Alexandria database"}, "values": {"filled_shells": {"La 5d": {"electrons_per_atom": 2.2, "centre_eV": -1.72, "lower_mark_eV": null, "upper_mark_eV": -0.3}, "La 4f": {"electrons_per_atom": 0.2, "centre_eV": -1.48, "lower_mark_eV": -4.2, "upper_mark_eV": -0.2}, "Sn 5s": {"electrons_per_atom": 1.4, "centre_eV": -7.16, "lower_mark_eV": -7.4, "upper_mark_eV": -6.9}, "Sn 5p": {"electrons_per_atom": 3.0, "centre_eV": -1.92, "lower_mark_eV": -2.7, "upper_mark_eV": -1.2}, "C 2p": {"electrons_per_atom": 2.9, "centre_eV": -2.63, "lower_mark_eV": -3.3, "upper_mark_eV": -1.9}}, "states_at_the_fermi_level_per_eV_per_atom": 0.71, "mean_states_per_eV_per_atom_in_ranges_from_the_fermi_level": {"−1.5 to 0 eV": 0.58, "−0.3 to 0 eV": 0.67, "0 to 0.3 eV": 1.11, "0 to 1.5 eV": 1.3}, "shares_at_the_fermi_level_percent": {"La 5d": 74, "La 4f": 10, "Sn 5p": 8, "C 2p": 1, "the rest": 6}, "states_at_the_fermi_level_per_eV_per_atom_of_its_element": {"La 5d": 0.79, "La 4f": 0.11, "Sn 5s": 0.009, "Sn 5p": 0.26, "C 2p": 0.081}}, "ground_state": {"method": "r²SCAN", "program": "our DFT code", "energy_above_hull_meV_per_atom": 12, "magnetic_order": "antiferromagnetic"}, "notes_on_the_results": {"notes": ["Part of La 5d lies far down, among the s bands, which pull its lower mark down to −5.2 eV, so that isn't given as a value.", "Within 1.5 eV of the Fermi level the density of states, per eV and atom and averaged over about 0.1 eV, is highest (1.66) at +1.00 eV. Within 1.5 eV of the Fermi level it is lowest (0.15) at −1.10 eV.", "The remaining notes are on the crystal's structure and ground state.", "DFT often gives a metal weak moments that the real one lacks, so this one's may not be real.", "In its magnetic order, a distortion shifts atoms by up to 0.02 Å, which is averaged out in the structure that is given.", "Spin–orbit coupling takes the ground state's density of states at the Fermi level from 0.71 to 1.09 per eV per atom. So large a change may come from a sharp peak, and is then unreliable."]}, "run_times": {"this_property": ["Our DFT code, r²SCAN single point with density of states, 2 runs (18 atoms, 6×6×6 k-mesh, 11×11×11 k-mesh for the density of states, spin-polarised): 2.8 to 3.2 min each on 16 vCPUs (AMD EPYC)."]}}